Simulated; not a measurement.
{"formula": "La2Pd5Pt", "space_group": "Pbam", "property": "electric field gradients and quadrupole couplings", "method": {"name": "r²SCAN", "program": "our DFT code", "known_error": "These runs use's own PAW data, which differ from the ground state's."}, "notes": ["The gradients are for atoms at rest. Vzz is the tensor's principal value of largest size. A coupling is the size of eQVzz/h, for the isotope's tabulated quadrupole moment Q (Stone, IAEA, INDC(NDS)-0833, 2021). A site's number counts its element's sites in the structure's order.", "Spin–orbit coupling is left out, which can move the gradients at and beside Pt. In our tests it moved some heavy elements' by next to nothing, and Bi's in Bi₂Se₃ by over half.", "We haven't compared a gradient at Pt with measurement, so the known error doesn't cover it."], "caution": "Some of these results are doubtful; see the notes after them.", "structure": {"cell": {"a": 5.947, "b": 11.901, "c": 4.2}, "sites": [["La", "4g", 0.2501, 0.3752, 0], ["Pd", "2b", 0, 0, 0.5], ["Pd", "4g", 0.2495, 0.6249, 0], ["Pd", "4h", 0.0002, 0.7492, 0.5], ["Pt", "2d", 0, 0.5, 0.5]], "relaxed_in": "r²SCAN", "starting_structure": "a calculated one from the Alexandria database"}, "values": {"sites": {"La": {"Vzz_1e21_V_per_m2": 1.3, "asymmetry": 0.12, "isotope": "139La", "quadrupole_coupling_size_MHz": 6.48, "highest_NQR_line_MHz": 1.39}, "Pd1": {"Vzz_1e21_V_per_m2": -12.3, "asymmetry": 0.12, "isotope": "105Pd", "quadrupole_coupling_size_MHz": 197, "highest_NQR_line_MHz": 58.9}, "Pd2": {"Vzz_1e21_V_per_m2": -12.2, "asymmetry": 0.11, "isotope": "105Pd", "quadrupole_coupling_size_MHz": 194, "highest_NQR_line_MHz": 58.2}, "Pd3": {"Vzz_1e21_V_per_m2": -12.4, "asymmetry": 0.05, "isotope": "105Pd", "quadrupole_coupling_size_MHz": 199, "highest_NQR_line_MHz": 59.5}, "Pt": {"Vzz_1e21_V_per_m2": -26.0, "asymmetry": 0.02, "Vzz_axis": "at 45° to its shortest bond (to Pd)"}}}, "ground_state": {"method": "r²SCAN", "program": "our DFT code", "energy_above_hull_meV_per_atom": 15, "magnetic_order": "none"}, "notes_on_the_results": {"notes": ["Among the atoms of Pt, Vzz lies along 2 different directions.", "By Löwdin's projections in our DFT code, Pt's d orbitals hold 9.08 electrons, and dxy + dx²−y² − (dxz + dyz)/2 − dz² is −0.04, with z along the axis of Vzz. These counts move charge from anions to cations, so they compare only between sites with like neighbours, and to about 0.03 electron. A positive imbalance makes Vzz more positive, but uneven p orbitals, which aren't counted, often outweigh it.", "The gradient at Pd1, Pd2, Pd3 and Pt is what is left of large parts that cancel. In our repeats of gradients over 0.3 × 10²¹ V/m² that passed our other checks, our DFT code's and VASP's sizes differed by over a quarter at 3 of 36 sites of Pd.", "At La, Pd1, Pd2 and Pd3, a coarser mesh of k-points may change the gradient by up to a quarter, or by 0.04 × 10²¹ V/m² where it is small."]}, "run_times": {"this_property": ["Our DFT code, r²SCAN single point with electric field gradients (16 atoms, 616 k-points): 2.2 min on 4 vCPUs (Intel Xeon).", "Our DFT code, r²SCAN single point with electric field gradients on a coarser k-mesh as a check (16 atoms, 288 k-points): 1.8 min on 4 vCPUs (Intel Xeon).", "Our DFT code, r²SCAN single point (16 atoms, 288 k-points): 12 s on 16 vCPUs (AMD EPYC).", "Together these used 19 vCPU-minutes."]}}